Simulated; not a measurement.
{"material": "A free film of monoclinic (P2₁/c) Hf0.5Zr0.5O2 with (001) faces, 6 layers of cations thick, in a 2×1 cell, at its crystal's own lattice, bare, doped with 1 × (1 Y for Hf and 1 interstitial H) in the cell", "series": ["A free film of Hf0.5Zr0.5O2, 6 layers of cations thick, with 4 in each, at its crystal's own lattice, doped with 1 × (1 Y for Hf and 1 interstitial H) in the cell. What changes is the phase and its face.", "A free film of monoclinic (P2₁/c) Hf0.5Zr0.5O2 with (001) faces, 6 layers of cations thick, in a 2×1 cell, at its crystal's own lattice, bare, doped with 1 × (a dopant's neutral group) in the cell. What changes is the dopant.", "A free film of a compound in the phase monoclinic (P2₁/c) with (001) faces, 6 layers of cations thick, in a 2×1 cell, at its crystal's own lattice, bare, doped with 1 × (1 Y for the host's cation and 1 interstitial H) in the cell. What changes is the compound."], "method": "Plane-wave PAW DFT in VASP 6.6.1, with static nuclei and a 600 eV cutoff, on a neutral periodic film of Zr12Hf11YO48H with 14 Å of vacuum and a dipole correction. It was cut from the crystal's r²SCAN+rVV10 structure (indexed on a cell of 5.109, 5.208 and 5.269 Å at 90.0°, 99.2° and 90.0°), with a face of 10.217 × 5.208 Å at 90.0°. Hf and Zr fill alternate planes, which cross the film. Energies are on a 1×2 k-mesh that is shifted off Γ. Levels are on a 1×2 one with Γ, which can miss a band's edge, and so are HSE06's energies, as differences from r²SCAN+rVV10's. One-shot HSE06 is HSE06's energy and levels on r²SCAN+rVV10's orbitals, without self-consistency. There is no vibrational energy, substrate or electrode. The cell has 24 cation sites, 4 in each layer, so the dopants aren't dilute. At each depth the learned potential PET-MAD, with an electrostatic term of ours, searched their sites and surroundings, from the undoped film's r²SCAN+rVV10 structure. The dopants stay in the named layers of cations, or for an anion beside them, and anything that only balances their charge may lie about a layer further. The middle is only 2 layers under a face's, so it isn't the bulk. It is both central layers, which dopants may share, so the sign of the vacuum's step there can depend on which the search took. A dopant may also take a Zr's place, and that Zr then takes a nearby Hf's in its layer. r²SCAN+rVV10 relaxed the lowest few, with every atom free and steps from PET-MAD, and the other functionals' values are single points on the lowest that keeps the phase, or failing that the lowest. Any in which an added atom has moved well over a layer from its depth is passed over. For the solution energy the undoped film takes up 1 cation of bixbyite Y2O3 and 0.5 H2O and gives off 1 cation of monoclinic HfO2, with molecules as free ones at 0 K. By our own mark, a doped film keeps its phase if the bonds of the half of its cations that lie furthest from the dopants are, as vectors, within 0.16 Å of the undoped film's on average.", "known_errors": ["r²SCAN+rVV10's segregation energies, against 4 estimated from annealed surfaces (Y in ZrO2 and Al2O3, Ca in MgO and Mg in Al2O3): 143% off on average (our mark is 50%), and 3 are too large in size; 4 of 4 have the right sign. This missed our marks. Their trends across dopants, and the solution energies, are unchecked.", "The crystals' ionisation energies in HSE06, one-shot or self-consistent, against 9 from photoemission on oxides and GaN: 7% off on average (our mark is 10%), and 3 are too large in size; the changes between them are 71% off (mark 50%), and 24 of 27 go the right way. This missed our marks.", "A search with twice the effort, from another seed, found a lower form, by over 0.05 eV a cell, in 3 of 35 of the dopants' depths that keep their phase. The largest gain was 1.05 eV a cell, or 70% of their mean solution energy.", "In PBEsol, Quantum ESPRESSO's energies for each area differ from VASP's by 1.1% on average, in 82 of our bare films.", "On average over the 306 of our bare Hf0.5Zr0.5O2 films that had both, one-shot HSE06 differs from self-consistent HSE06 by 0.2% in the energy for each area, +0.05 eV (+0.6%) in the ionisation energy and +0.13 eV (+2.4%) in the gap.", "A dopant's own empty level may be further off. One-shot gaps are wider than self-consistent ones by 10% in TiO2, 32% in CeO2, and within 5% of them in our other compounds that had both.", "A doped film often has several nearly tied forms, and which is lowest can change the vacuum's step by 1 eV, or as much as its whole size."], "doubts": ["Some of these results are doubtful; see the notes after them."], "thickness_at_the_crystal's_density_nm": 1.56, "segregation_energy_eV_per_Y": {"about": "The film's energy with the dopants there, over that with them in its middle.", "in the top layer": {"r²SCAN+rVV10": -1.704, "r²SCAN": -1.673, "PBEsol": -1.642, "LDA": -1.67, "one-shot HSE06": -1.749, "methods_agree_on_the_sign": "yes"}, "in the second layer": {"r²SCAN+rVV10": -0.807, "r²SCAN": -0.772, "PBEsol": -0.851, "LDA": -0.914, "one-shot HSE06": -0.84, "methods_agree_on_the_sign": "yes"}}, "about_the_edges": "Against the vacuum beside each face. The film's own edges are its last filled and first empty levels, wherever in the film they lie.", "the_undoped_film's_own_edges_eV": {"r²SCAN+rVV10": {"top": {"ionisation_energy": 7.33, "electron_affinity": 3.25}, "bottom": {"ionisation_energy": 7.81, "electron_affinity": 3.73}, "gap": 4.08}, "one-shot HSE06": {"top": {"ionisation_energy": 8.1, "electron_affinity": 2.8}, "bottom": {"ionisation_energy": 8.58, "electron_affinity": 3.28}, "gap": 5.3}}, "about_the_sites": "Coordinations are Hoppe's effective ones, with their weighted bond lengths, and charges are Bader's.", "with_the_dopants": {"in the top layer": {"search": "PET-MAD relaxed 579 starts, of which 0 left the phase, and r²SCAN+rVV10 relaxed 3. Of PET-MAD's starts, 7 came from the forms that like dopants or hosts take. The others ended +0.03 and +0.04 eV from this one.", "r²SCAN+rVV10_change_in_the_bonds_far_from_them_A": 0.02, "that_change_in_each_layer_from_the_top_A": [0.58, 0.18, 0.06, 0.02, 0.01, 0.01], "solution_energy_eV_per_Y": {"r²SCAN+rVV10": -1.739, "r²SCAN": -1.591, "PBEsol": -1.625, "LDA": -1.958, "one-shot HSE06": -1.56, "methods_agree_on_the_sign": "yes"}, "change_from_the_undoped_film_in_the_top's_vacuum_over_the_bottom's_eV": {"r²SCAN": -0.72, "PBEsol": -0.75, "LDA": -0.76}, "the_film's_own_edges_eV": {"r²SCAN+rVV10": {"top": {"ionisation_energy": 6.91, "electron_affinity": 2.55}, "bottom": {"ionisation_energy": 8.11, "electron_affinity": 3.75}, "gap": 4.37}, "one-shot HSE06": {"top": {"ionisation_energy": 7.66, "electron_affinity": 2.06}, "bottom": {"ionisation_energy": 8.86, "electron_affinity": 3.26}, "gap": 5.61}}, "r²SCAN+rVV10_sites": [{"what": "Y", "depth_under_the_top_layer_A": -0.14, "coordination": 4.8, "bond_A": 2.205, "bader_charge_e": 2.24}, {"what": "H", "depth_under_the_top_layer_A": -2.19, "distances_to_those_before_A": [3.09]}]}, "in the second layer": {"search": "PET-MAD relaxed 723 starts, of which 0 left the phase, and r²SCAN+rVV10 relaxed 7. Of PET-MAD's starts, 11 came from the forms that like dopants or hosts take. The others ended -0.17 (with the H out of this depth), +0.08, +0.70, +0.70, +0.78 and +0.78 eV from this one.", "r²SCAN+rVV10_change_in_the_bonds_far_from_them_A": 0.05, "that_change_in_each_layer_from_the_top_A": [0.67, 0.32, 0.15, 0.07, 0.03, 0.03], "solution_energy_eV_per_Y": {"r²SCAN+rVV10": -0.842, "r²SCAN": -0.69, "PBEsol": -0.834, "LDA": -1.201, "one-shot HSE06": -0.652, "methods_agree_on_the_sign": "yes"}, "change_from_the_undoped_film_in_the_top's_vacuum_over_the_bottom's_eV": {"r²SCAN": 0.34, "LDA": 0.3}, "the_film's_own_edges_eV": {"r²SCAN+rVV10": {"top": {"ionisation_energy": 7.98, "electron_affinity": 3.59}, "bottom": {"ionisation_energy": 8.13, "electron_affinity": 3.73}, "gap": 4.4}, "one-shot HSE06": {"top": {"ionisation_energy": 8.73, "electron_affinity": 3.1}, "bottom": {"ionisation_energy": 8.88, "electron_affinity": 3.24}, "gap": 5.63}}, "r²SCAN+rVV10_sites": [{"what": "Y", "depth_under_the_top_layer_A": 2.54, "coordination": 6.2, "bond_A": 2.3, "bader_charge_e": 2.24}, {"what": "H", "depth_under_the_top_layer_A": 0.7, "distances_to_those_before_A": [3.05]}]}, "in the middle": {"search": "PET-MAD relaxed 691 starts, of which 3 left the phase, and r²SCAN+rVV10 relaxed 3. Of PET-MAD's starts, 10 came from the forms that like dopants or hosts take. The others ended +0.06 and +0.07 eV from this one.", "r²SCAN+rVV10_change_in_the_bonds_far_from_them_A": 0.02, "that_change_in_each_layer_from_the_top_A": [0.01, 0.02, 0.05, 0.12, 0.11, 0.04], "solution_energy_eV_per_Y": {"r²SCAN+rVV10": -0.035, "r²SCAN": 0.082, "PBEsol": 0.017, "LDA": -0.288, "one-shot HSE06": 0.188, "methods_agree_on_the_sign": "no"}, "change_from_the_undoped_film_in_the_top's_vacuum_over_the_bottom's_eV": {"PBEsol": 0.26, "LDA": 0.26}, "the_film's_own_edges_eV": {"r²SCAN+rVV10": {"top": {"ionisation_energy": 7.33, "electron_affinity": 3.39}, "bottom": {"ionisation_energy": 7.52, "electron_affinity": 3.58}, "gap": 3.94}, "one-shot HSE06": {"top": {"ionisation_energy": 8.1, "electron_affinity": 2.9}, "bottom": {"ionisation_energy": 8.29, "electron_affinity": 3.09}, "gap": 5.2}}, "r²SCAN+rVV10_sites": [{"what": "Y", "depth_under_the_top_layer_A": 8.13, "coordination": 6.5, "bond_A": 2.26, "bader_charge_e": 2.23}, {"what": "H", "depth_under_the_top_layer_A": 9.4, "distances_to_those_before_A": [2.61]}]}}, "r²SCAN+rVV10_structure_with_the_dopants_in_the_top_layer": {"cell_A": [[10.217, 0.0, 0.0], [0.0, 5.208, 0.0], [0.0, 0.0, 30.4]], "fractional_positions": {"H": "0.2492 0.1203 0.7690", "O": "0.2287 0.1346 0.7383; 0.6943 0.6888 0.7352; 0.9258 0.1571 0.7342; 0.5112 0.1836 0.7253; 0.4334 0.6805 0.6817; 0.9317 0.6796 0.6793; 0.7272 0.2310 0.6608; 0.2306 0.2701 0.6563; 0.2134 0.7866 0.6499; 0.6946 0.7343 0.6465; 0.4819 0.2475 0.6391; 0.9861 0.2431 0.6385; 0.4709 0.7913 0.5920; 0.9734 0.7814 0.5911; 0.7747 0.2476 0.5738; 0.2741 0.2479 0.5724; 0.2338 0.7379 0.5636; 0.7349 0.7426 0.5626; 0.5415 0.1974 0.5487; 0.0395 0.1965 0.5482; 0.5111 0.6883 0.5048; 0.0111 0.6865 0.5043; 0.8165 0.2365 0.4875; 0.3175 0.2352 0.4868; 0.2755 0.7443 0.4783; 0.7769 0.7451 0.4762; 0.5843 0.2875 0.4612; 0.0844 0.2875 0.4609; 0.5601 0.7825 0.4164; 0.0538 0.7874 0.4162; 0.8579 0.2439 0.4018; 0.3592 0.2391 0.4014; 0.3178 0.7310 0.3934; 0.8193 0.7411 0.3888; 0.1221 0.1959 0.3751; 0.6213 0.2163 0.3739; 0.1234 0.7261 0.3254; 0.6205 0.7746 0.3220; 0.8891 0.2490 0.3189; 0.3752 0.1706 0.3162; 0.3796 0.6795 0.3118; 0.8754 0.7540 0.3015; 0.1595 0.2732 0.2859; 0.6537 0.3260 0.2839; 0.1055 0.7727 0.2382; 0.3921 0.8349 0.2336; 0.6725 0.8222 0.2321; 0.9010 0.2709 0.2310", "Zr": "0.8063 0.9366 0.7031; 0.3667 0.0426 0.6893; 0.8532 0.5225 0.6193; 0.3384 0.5391 0.6183; 0.3869 0.9507 0.5326; 0.8881 0.9476 0.5318; 0.4290 0.5315 0.4460; 0.9289 0.5290 0.4448; 0.4702 0.9457 0.3598; 0.9743 0.9496 0.3576; 0.0096 0.5035 0.2681; 0.5356 0.6413 0.2633", "Y": "0.0668 0.3840 0.7017", "Hf": "0.5957 0.4738 0.6940; 0.1251 0.0347 0.6063; 0.6271 0.0309 0.6055; 0.6678 0.4501 0.5194; 0.1665 0.4472 0.5190; 0.2086 0.0280 0.4328; 0.7100 0.0378 0.4323; 0.2554 0.4322 0.3463; 0.7413 0.4707 0.3449; 0.2493 0.9210 0.2746; 0.7849 0.0574 0.2655"}}, "notes_on_the_results": {"doubts": ["Another start with the dopants in the second layer ended 0.17 eV a cell lower in r²SCAN+rVV10, but isn't counted, since the H moved well over a layer from that depth."]}, "run_times": ["a crystal's r²SCAN+rVV10 relaxation in VASP, with steps from PET-MAD, 7 runs (12 to 24 atoms): 246 to 776 s each on 16 vCPUs (AMD EPYC, Intel Xeon).", "a search of the faces with the learned potential PET-MAD, 4 runs (36 to 72 atoms): 219 to 600 s each on 16 vCPUs (AMD EPYC, Intel Xeon).", "a film's r²SCAN+rVV10 relaxation in VASP, with steps from PET-MAD, 18 runs (36 to 73 atoms): 715 to 2,252 s each on 16 vCPUs (AMD EPYC, Intel Xeon).", "a search of the dopants' sites with the learned potential PET-MAD, 12 runs (73 atoms): 182 to 814 s each on 32 vCPUs (AMD EPYC, Intel Xeon).", "a search of the dopants' sites with the learned potential PET-MAD, 9 runs (73 atoms): 25 to 169 s each on 8 vCPUs (AMD EPYC, Intel Xeon).", "a film's single points in VASP, in r²SCAN+rVV10, r²SCAN, PBEsol and the LDA, with Bader's charges by critic2, 4 runs (72 to 73 atoms): 1,672 to 2,784 s each on 16 vCPUs (AMD EPYC).", "a film's one-shot HSE06 single point in VASP, after one in r²SCAN+rVV10, 4 runs (72 to 73 atoms): 848 to 1,168 s each on 16 vCPUs (AMD EPYC, Intel Xeon).", "a crystal's single points in VASP, in r²SCAN+rVV10, r²SCAN, PBEsol and the LDA, with Bader's charges by critic2 (24 atoms): 379 s on 8 vCPUs (AMD EPYC).", "a crystal's one-shot HSE06 single point in VASP, after one in r²SCAN+rVV10, 2 runs (24 to 40 atoms): 148 to 751 s each on 16 vCPUs (AMD EPYC).", "a crystal's r²SCAN+rVV10 relaxation in VASP, with steps from PET-MAD (40 atoms): 1,171 s on 32 vCPUs (AMD EPYC).", "a crystal's single points in VASP, in r²SCAN+rVV10, r²SCAN, PBEsol and the LDA, with Bader's charges by critic2 (40 atoms): 1,337 s on 32 vCPUs (AMD EPYC).", "a crystal's single points in VASP, in r²SCAN+rVV10, r²SCAN, PBEsol and the LDA, with Bader's charges by critic2 (12 atoms): 176 s on 16 vCPUs (AMD EPYC).", "a crystal's one-shot HSE06 single point in VASP, after one in r²SCAN+rVV10 (12 atoms): 135 s on 8 vCPUs (AMD EPYC).", "a molecule's r²SCAN+rVV10 relaxation in VASP, and its single points in the other functionals (3 atoms): 457 s on 16 vCPUs (AMD EPYC)."]}